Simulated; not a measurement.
{"formula": "K2Na2Gd4Nb2O13", "space_group": "C2/c", "property": "a calculation that gave no result", "of": {"calculation": "magnetocrystalline anisotropy", "settings": {"functional": "r2SCAN", "self-consistent": true}}, "method": {"name": "magnetocrystalline anisotropy, for the crystal as relaxed in r²SCAN", "program": "dft"}, "notes": ["The remaining notes are on the crystal's structure and ground state.", "In a wide-gap oxide of Ti, V, Nb, Ta, Mo or W, the gap in r²SCAN is typically 0 to 15% below the measured edge of absorption, by our tests.", "r²SCAN can choose the wrong magnetic order, or give one to a crystal that really has none."], "caution": "The crystal's structure or ground state is in some doubt; see the notes after the results.", "structure": {"cell": {"a": 24.022, "b": 5.632, "c": 11.151, "beta": 116.38}, "sites": [["K", "8f", 0.2492, 0.0543, 0.1329], ["Na", "8f", 0.1587, 0.4612, 0.5225], ["Gd", "8f", 0.0623, 0.4632, 0.6717], ["Gd", "8f", 0.0626, 0.0463, 0.9496], ["Nb", "8f", 0.1506, 0.0348, 0.2824], ["O", "4e", 0, 0.7424, 0.25], ["O", "8f", 0.0009, 0.2513, 0.4764], ["O", "8f", 0.0999, 0.2311, 0.3396], ["O", "8f", 0.1298, 0.1905, 0.6373], ["O", "8f", 0.1314, 0.2754, 0.1395], ["O", "8f", 0.1345, 0.2265, 0.877], ["O", "8f", 0.2353, 0.0653, 0.376]], "relaxed_in": "r²SCAN", "starting_structure": "a measured one from the Crystallography Open Database"}, "ground_state": {"method": "r²SCAN", "program": "dft", "energy_above_hull_meV_per_atom": 0, "magnetic_order": "antiferromagnetic", "kind_of_order_is_decided_in_this_method": false}, "notes_on_the_results": {"notes": ["The anisotropy is not settled, since the spins' response to spin–orbit coupling comes out unstable. An unstable response may be the method's fault, or the calculated collinear order may be no minimum.", "The remaining notes are on the crystal's structure and ground state.", "The magnetic order is undecided, since the lowest states are too close to rank with confidence."]}, "run_times": {"this_calculation": ["r²SCAN single point with force-theorem magnetic anisotropy, stopped by an error, 3 runs (46 atoms, 16 k-points, spin-polarised): 4.0 to 6.2 min each on 16 vCPUs (AMD EPYC), summing to 14 min."]}}